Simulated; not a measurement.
{"formula": "CaYAgS3", "space_group": "C2/m", "property": "elastic stiffness", "method": {"name": "r²SCAN, from the stresses under strains of about 1% with the atoms relaxed, at 0 K", "program": "dft", "known_error": "In our tests of r²SCAN on semiconductors and insulators without moments, the bulk modulus was typically 6% from the measured one (167 crystals), and the shear modulus 4%, mostly too high (57)."}, "notes": ["The constants are the independent ones, in Voigt's notation, with x along a and y in the plane of a and b.", "The first three moduli are a polycrystal's, as Hill's means of Reuss's and Voigt's bounds, and they give the sound speeds and the Debye temperature. The hydrostatic bulk modulus is a single crystal's, in the limit of zero pressure. The minimum conductivity is Cahill's estimate of what vibrations alone would carry in the same solid fully disordered, at high temperature, and isn't the crystal's.", "An elastically stable crystal can still have unstable vibrations.", "The remaining notes are on the crystal's structure and ground state.", "r²SCAN puts Cu's and Ag's filled d levels too high, so such a compound's gap is typically 0.6 to 1.1 eV too narrow, and can close."], "values": {"bulk_modulus_GPa": 65.9, "shear_modulus_GPa": 29.4, "young_modulus_GPa": 76.7, "poisson_ratio": 0.31, "elastically_stable": true, "elastic_constants_GPa": {"C11": 107, "C12": 33.7, "C13": 51.5, "C22": 123, "C23": 41.6, "C33": 109, "C44": 27.7, "C55": 31.8, "C66": 20.6, "C15": -1.9, "C25": -0.5, "C35": 0.7, "C46": 1.0}, "density_g_per_cm3": 4.17, "hydrostatic_bulk_modulus_GPa": 65.8, "bulk_modulus_bounds_GPa": [65.8, 65.9], "shear_modulus_bounds_GPa": [28.5, 30.2], "universal_anisotropy_index": 0.3, "bulk_over_shear_modulus": 2.24, "young_moduli_along_x_y_z_GPa": [81.0, 105, 78.7], "linear_compressibilities_along_x_y_z_per_TPa": [5.52, 5.04, 4.63], "longitudinal_sound_speed_km_per_s": 5.02, "transverse_sound_speed_km_per_s": 2.65, "mean_sound_speed_km_per_s": 2.97, "debye_temperature_K": 315, "minimum_lattice_thermal_conductivity_W_per_m_K": 0.73}, "structure": {"cell": {"a": 17.176, "b": 3.88, "c": 8.197, "beta": 103.94}, "sites": [["Ag", "4i", 0.0249, 0, 0.7146], ["Ca", "4i", 0.369, 0, 0.9288], ["Y", "4i", 0.3348, 0, 0.4094], ["S", "2a", 0, 0, 0], ["S", "2d", 0, 0.5, 0.5], ["S", "4i", 0.1711, 0, 0.3538], ["S", "4i", 0.1826, 0, 0.8327]], "relaxed_in": "r²SCAN", "starting_structure": "a calculated one from the Open Quantum Materials Database"}, "ground_state": {"method": "r²SCAN", "program": "dft", "energy_above_hull_meV_per_atom": 45, "magnetic_order": "none"}, "run_times": {"this_property": ["r²SCAN relaxation in a fixed cell for the elastic constants, 9 runs (12 atoms, 192 k-points): from 18 s (3 steps) to 37 s (5 steps) on 16 vCPUs, summing to 3.7 min.", "r²SCAN single point for the elastic constants (12 atoms, 192 k-points): 10 s on 16 vCPUs (AMD EPYC).", "Together these used 62 vCPU-minutes."]}}